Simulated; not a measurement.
{"formula": "MgIn2SnAs4", "space_group": "I-42m", "property": "surface energy and band edges", "of": {"face": "(1 1 0)", "terminations": ["MgSnAs2, with In2As2 at 2.15 Å beneath it as cut", "In2As2, with MgSnAs2 at 2.15 Å beneath it as cut"]}, "method": {"name": "r²SCAN+rVV10 on a slab, with HSE06 for the band edges that are marked so", "program": "dft", "known_error": "In our tests on ten faces, ionisation energies were on average 0.4 eV off in HSE06 and 0.8 in r²SCAN, and up to 1.1 and 1.7 too low (MgO), and seven faces' affinities 0.3 and 0.4 eV off on average, and up to 0.9 and 1.2; the surface energy is untested."}, "notes": ["The cut breaks 3.9 In–As (2.64 Å), 1.9 Mg–As (2.60 Å) and 1.9 Sn–As (2.61 Å) bonds per nm², for the two new faces together.", "The slab's two sides differ, so its energy and stress are their means, and any pair of numbers is in the order of the terminations.", "The slab is bare and stoichiometric. A learned potential (PET-OMat) chose its cut and starting positions, from which r²SCAN+rVV10 relaxed it, with its middle held. A reconstruction may have been missed.", "The values leave out spin–orbit coupling."], "caution": "The crystal's structure or ground state is in some doubt; see the notes after the results.", "values": {"mean_surface_energy_J_per_m2": 0.74, "ionisation_energy_eV": [5.21, 5.35], "electron_affinity_eV": [4.58, 4.71], "ionisation_energy_hse06_eV": [5.35, 5.48], "electron_affinity_hse06_eV": [4.43, 4.56], "mean_tensile_surface_stress_averaged_over_directions_N_per_m": 0.5, "outer_atoms_move_out_from_slab_middle_A": [{"As": 0.26, "Mg": -0.4, "Sn": -0.44}, {"As": {"least": 0.13, "greatest": 0.39}, "In": -0.49}]}, "structure": {"cell": {"a": 6.075, "c": 12.02}, "sites": [["Mg", "2a", 0, 0, 0], ["In", "4d", 0, 0.5, 0.25], ["Sn", "2b", 0, 0, 0.5], ["As", "8i", 0.2493, 0.2493, 0.1229]], "relaxed_in": "r²SCAN+rVV10", "starting_structure": "a calculated one, made by putting other elements into a structure from the Materials Project or the Crystallography Open Database and relaxing it with the learned potential PET-OMat", "slab": {"atoms": 40, "thickness_A": 21.5, "surface_cell": {"a": 7.39, "b": 7.39, "gamma": 108.9}}}, "ground_state": {"method": "r²SCAN+rVV10", "program": "dft", "energy_above_hull_meV_per_atom": 0, "magnetic_order": "none"}, "notes_on_the_results": {"notes": ["The remaining notes are on the crystal's structure and ground state.", "At its size, the gap in r²SCAN+rVV10 is typically 20 to 40% too narrow, by our tests, and can be under half the real one."]}, "run_times": {"this_property": ["The learned potential PET-OMat, first guess at the structure, which DFT may not use (8 atoms): 8 s on 4 vCPUs (AMD EPYC).", "The learned potential PET-OMat, screening and relaxations of candidate slabs, 3 runs (at most 128 atoms): from 72 s (1 face) to 5.3 min (13 faces) on 16 vCPUs, summing to 7.8 min.", "r²SCAN+rVV10 single point, 28 runs: from 14 s (16 atoms, 96 k-points) to 4.5 min (64 atoms, 45 k-points, cell with vacuum) on 16 vCPUs (AMD EPYC), summing to 42 min.", "r²SCAN+rVV10 single point, 6 runs: from 17 s (8 atoms, 128 k-points) to 97 s (24 atoms, 16 k-points, cell with vacuum) on 4 vCPUs, summing to 4.0 min.", "r²SCAN+rVV10 relaxation in a fixed cell (24 atoms, 9 k-points, cell with vacuum, 5 steps): 55 s on 4 vCPUs (AMD EPYC).", "r²SCAN+rVV10 relaxation in a fixed cell, 10 runs (cell with vacuum): from 28 s (32 atoms, 16 k-points, 2 steps) to 4.3 min (64 atoms, 18 k-points, 6 steps) on 16 vCPUs (AMD EPYC), summing to 17 min.", "r²SCAN+rVV10 single point with band energies, 4 runs (cell with vacuum): from 41 s (32 atoms, 25 k-points, bands at 16 k-points) to 2.2 min (64 atoms, 15 k-points, bands at 14 k-points) on 16 vCPUs (AMD EPYC), summing to 5.9 min.", "r²SCAN+rVV10 single point with band energies (8 atoms, 75 k-points, bands at 1 k-point): 9 s on 4 vCPUs (AMD EPYC).", "HSE06 single point (8 atoms, 75 k-points): 28 s on 16 vCPUs (AMD EPYC).", "HSE06 single point, 2 runs (24 atoms, 9 k-points, cell with vacuum): 7.1 to 10 min each on 16 vCPUs (AMD EPYC).", "HSE06 single point, 3 runs (48 atoms, cell with vacuum): from 30 min (6 k-points) to 63 min (8 k-points) on 32 vCPUs (AMD EPYC), summing to 2.3 h.", "Together these used 96 vCPU-hours.", "These runs were for 7 cuts of its faces together."]}}